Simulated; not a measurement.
{"formula": "CaAlSiH", "space_group": "P3m1", "property": "Bader charges", "method": {"name": "r²SCAN, with Bader's analysis of the density", "program": "our DFT code", "known_error": "In our tests on over 100 crystals, our DFT code's and VASP's mean charges of an element differed by 0.01 e in the median, and by about 0.3 e at most, in perchlorates, where our DFT code's match a calculation with all the electrons."}, "notes": ["A Bader charge is not an oxidation state: in a salt it's usually smaller, and in an alloy it also counts how the atoms share the space.", "Our own script averages the atoms' charges, and gives any maximum of the density on a bond between two like atoms of a non-metal or metalloid to those atoms."], "structure": {"cell": {"a": 4.126, "c": 4.732}, "sites": [["Ca", "1a", 0, 0, 0], ["Al", "1b", "1/3", "2/3", 0.4578], ["Si", "1c", "2/3", "1/3", 0.5671], ["H", "1b", "1/3", "2/3", 0.0916]], "relaxed_in": "r²SCAN", "starting_structure": "a calculated one from the Materials Project"}, "values": {"mean_charges_e": {"Ca": 1.44, "Al": 1.9, "Si": -2.48, "H": -0.86}, "mean_basin_volumes_Å3": {"Ca": 14.2, "Al": 7.6, "Si": 37.7, "H": 10.3}}, "ground_state": {"method": "r²SCAN", "program": "our DFT code", "energy_above_hull_meV_per_atom": 5, "magnetic_order": "none"}, "notes_on_the_results": {"notes": ["The remaining notes are on the crystal's structure and ground state.", "At its size, the gap in r²SCAN is typically 20 to 40% too narrow, by our tests, and can be under half the real one."]}, "run_times": {"this_property": ["Our DFT code, r²SCAN single point with Bader charges (4 atoms, 648 k-points): 6 s on 4 vCPUs (AMD EPYC)."]}}